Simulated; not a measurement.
{"material": "HfO2 with Mg on 3.12% of the cation sites, compensating vacancies on 1.56% of the O sites and uncompensated vacancies on 1.56% of the O sites, stress-free", "series": ["HfO2 with 1 Mg on cation sites, 1 anion vacancy and n uncompensated anion vacancies, in a cell of 32 formula units, stress-free: the number n changes", "Fluorite oxides with 1 Mg on cation sites, 1 anion vacancy and 1 uncompensated anion vacancy, in a cell of 32 formula units, stress-free: the host changes", "HfO2 with 1 X on cation sites, 1 anion vacancy and 1 uncompensated anion vacancy, in a cell of 32 formula units, stress-free: the element X changes"], "method": "Plane-wave PAW DFT in our DFT code, with static nuclei, in a neutral periodic cell of 32 formula units, Hf31MgO62. Structures were searched with the learned potential PET-MAD, which also proposed the steps, and relaxed on r²SCAN+rVV10's forces at the k-point (¼, ¼, ¼). Values in r²SCAN, PBEsol and LDA are each relaxed again in that functional, on its own lattice, and HSE06's are single points on the r²SCAN+rVV10 structures. Energies, gaps and charges are taken on four k-points that include Γ, after a search for lower electronic states, which also tries spin in the main method, and in the others if the gap is narrow. A gap is between the last filled and the first empty level there, a defect's included. The smooth cutoff is centred at 570 eV, or 510 eV in HSE06. The cell's edges are free and its angles held, but for the monoclinic phase's own. The polar phase's long axis is a, its polar and spacer layers alternate along b, and its polar axis is c. Space groups are those of the pure oxides. Each phase was tested for a plateau by relaxing its atoms further, towards 0.001 eV/Å, and then its cell if they moved, and any fall of over 0.5 meV per formula unit was kept. The cations are in one fixed quasi-random arrangement. Coordinations are Hoppe's effective ones, with their weighted bond lengths. PET-MAD tried each compensating vacancy or guest anion on each site in turn, separately in each stress-free phase. Uncompensated vacancies were put in one at a time, and r²SCAN+rVV10 tried each on every distinct site of each stress-free phase. The search for the tetragonal phase leans against forms in which Hf and Zr lose their eighth bond, and of two searches for a sevenfold phase, one that keeps it whole is preferred to one that half collapses. Two cells' levels are lined up by the mean electrostatic potential at their O atoms. There is no vibrational, surface or interface energy.", "known_errors": ["The checks against measurements give mean differences, for r²SCAN+rVV10 unless another method is named. Our marks were set beforehand. A value's is in brackets, and changes between compositions or stresses have to be within 50% of their size, with 80% going the right way.", "The polar phase's lattice constants, against measured ones of HfO2 with Ce, Y or Zr and of ZrO2: 0.6% off on 16 values (mark 1%). This met our marks.", "The HSE06 gap, against a film of Hf0.5Zr0.5O2: 6% too high on 1 value (mark 10%). This met our marks.", "The tetragonal phase's energy over the monoclinic's at 0 K, against the heats of that change in hot HfO2 and ZrO2: 28% too high on 2 values (mark 30%); the change is 98% off. This missed our marks.", "Whether the dopants with which one lab found a high remanent polarisation (Y, La, Sr, Ba, Nd, Sm and Er) favour polar over monoclinic HfO2, at 6.25%, more than those with a low one (Al, Ga, In, Mg, Co and Ni): 42 of 42 pairs go the right way. This met our marks. The order within either group wasn't tested.", "Which way HfO2's phases move with more Y, Sr, Ba, Mg or Ce, against experiment: 5 of 6 go the right way. This met our marks. The wrong one is Mg's.", "Other dopants weren't checked, nor the effects of vacancies or strain.", "VASP's r²SCAN+rVV10 differs by 6% on 23 energies (of 36 meV per formula unit on average).", "In undoped crystals, on 33 energies (of 47 meV per formula unit on average), the differences from the RPA are 6% for r²SCAN+rVV10, 33% for r²SCAN, 13% for PBEsol, 35% for LDA and 50% for HSE06.", "A doped cell's stress-free phases are searched twice, the second time harder. So a lower form may remain.", "Another quasi-random arrangement of the dopants changed 84 energies between phases by 24% on average, and 28 meV per formula unit at most."], "doubts": ["Some of these results are doubtful; see the notes after them."], "energy_over_the_polar_phase_meV_per_formula_unit": {"monoclinic (P2₁/c)": {"r²SCAN+rVV10": -37.7, "r²SCAN": -54.3, "PBEsol": -53.0, "LDA": -42.0, "HSE06": -62.3, "methods_agree_on_the_sign": "yes"}, "antipolar orthorhombic (Pbca)": {"r²SCAN+rVV10": -14.3, "r²SCAN": -10.8, "PBEsol": -12.2, "LDA": -13.9, "HSE06": -8.0, "methods_agree_on_the_sign": "yes"}, "tetragonal (P4₂/nmc)": {"r²SCAN+rVV10": 56.8, "r²SCAN": 52.9, "PBEsol": 52.4, "LDA": 46.0, "HSE06": 53.1, "methods_agree_on_the_sign": "yes"}, "non-polar orthorhombic (Pbcn)": {"r²SCAN+rVV10": 87.7, "r²SCAN": 45.4, "PBEsol": 84.5, "HSE06": 23.6, "methods_agree_on_the_sign": "yes among these, but there is no value in LDA"}}, "lowest_of_these": {"r²SCAN+rVV10": "monoclinic", "r²SCAN": "monoclinic", "PBEsol": "monoclinic", "LDA": "monoclinic", "HSE06": "monoclinic"}, "changes": {"from": "HfO2 with Mg on 3.12% of the cation sites and compensating vacancies on 1.56% of the O sites, stress-free", "the monoclinic (P2₁/c) phase's energy over the polar phase's, in meV per formula unit": {"r²SCAN+rVV10": 7.7, "r²SCAN": 7.7, "PBEsol": 7.4, "LDA": 7.5, "HSE06": 8.0, "methods_agree_on_the_sign": "yes"}, "the antipolar orthorhombic (Pbca) phase's energy over the polar phase's, in meV per formula unit": {"r²SCAN+rVV10": 2.0, "r²SCAN": 2.0, "PBEsol": 1.3, "LDA": 1.3, "HSE06": 2.4, "methods_agree_on_the_sign": "too close to tell"}, "the tetragonal (P4₂/nmc) phase's energy over the polar phase's, in meV per formula unit": {"r²SCAN+rVV10": -4.0, "PBEsol": -3.7, "LDA": -3.1, "HSE06": -3.8, "methods_agree_on_the_sign": "yes among these, but there is no value in r²SCAN", "note": "The other case's record lists a doubt on this."}, "the non-polar orthorhombic (Pbcn) phase's energy over the polar phase's, in meV per formula unit": {"r²SCAN+rVV10": 8.9, "r²SCAN": 10.0, "PBEsol": 9.9, "HSE06": 11.1, "methods_agree_on_the_sign": "yes among these, but there is no value in LDA"}, "the polar phase's gap, in eV": {"r²SCAN+rVV10": -2.18, "r²SCAN": -2.21, "PBEsol": -2.04, "LDA": -2.07, "HSE06": -2.66, "methods_agree_on_the_sign": "yes"}, "the polar phase's last filled and first empty levels, in eV": {"HSE06": [2.66, 0.0]}}, "phases": {"polar orthorhombic (Pca2₁)": {"search": "The last vacancy had 63 distinct sites, and r²SCAN+rVV10 refined 6.", "r²SCAN+rVV10": {"a_b_c_A": [5.218, 5.011, 5.048], "volume_per_cation_site_A3": 33.0, "by_element": {"Mg": {"coordination": 5.6, "bond_A": 2.106, "bader_charge_e": 1.77}, "Hf": {"coordination": 6.6, "bond_A": 2.126, "bader_charge_e": 2.69}, "O": {"coordination": 3.4, "bond_A": 2.125, "bader_charge_e": -1.37}}, "mean_anion_shifts_from_fluorite_A": {"tetragonal_along_a": 0.346, "polar_along_c": 0.277, "antipolar_along_c": 0.282}, "rms_shift_from_the_pure_phase_A": 0.08}, "r²SCAN": {"a_b_c_A": [5.234, 5.024, 5.063]}, "PBEsol": {"a_b_c_A": [5.216, 5.011, 5.046]}, "LDA": {"a_b_c_A": [5.169, 4.97, 5.001]}, "gap_eV": {"r²SCAN+rVV10": 2.01, "r²SCAN": 2.07, "PBEsol": 1.73, "LDA": 1.65, "HSE06": 2.71}, "lowest_sites_found": [{"what": "anion vacancy", "bonded_sites": ["Hf", "Hf", "Hf", "Hf"], "nearest_dopant_A": 5.6, "nearest_vacancy_A": 4.2}, {"what": "anion vacancy", "bonded_sites": ["Hf", "Hf", "Mg"], "nearest_dopant_A": 2.0, "nearest_vacancy_A": 4.2}]}, "monoclinic (P2₁/c)": {"search": "The last vacancy had 63 distinct sites, and r²SCAN+rVV10 refined 6.", "r²SCAN+rVV10": {"a_b_c_A": [5.256, 5.093, 5.17], "angles_deg": [90.0, 90.0, 99.3], "volume_per_cation_site_A3": 34.14, "by_element": {"Mg": {"coordination": 5.8, "bond_A": 2.118, "bader_charge_e": 1.77}, "Hf": {"coordination": 6.5, "bond_A": 2.121, "bader_charge_e": 2.68}, "O": {"coordination": 3.4, "bond_A": 2.122, "bader_charge_e": -1.37}}}, "r²SCAN": {"a_b_c_A": [5.287, 5.115, 5.17], "angles_deg": [90.0, 90.0, 99.5]}, "PBEsol": {"a_b_c_A": [5.265, 5.098, 5.166], "angles_deg": [90.0, 90.0, 99.6]}, "LDA": {"a_b_c_A": [5.21, 5.05, 5.13], "angles_deg": [90.0, 90.0, 99.6]}, "gap_eV": {"r²SCAN+rVV10": 2.24, "r²SCAN": 2.27, "PBEsol": 1.92, "LDA": 1.85, "HSE06": 2.87}, "last_filled_and_first_empty_levels'_shifts_from_the_polar_phase_eV": {"HSE06": [-0.2, -0.04]}, "lowest_sites_found": [{"what": "anion vacancy", "bonded_sites": ["Hf", "Hf", "Hf", "Hf"], "nearest_dopant_A": 5.9, "nearest_vacancy_A": 4.2}, {"what": "anion vacancy", "bonded_sites": ["Hf", "Hf", "Mg"], "nearest_dopant_A": 2.1, "nearest_vacancy_A": 4.2}]}, "antipolar orthorhombic (Pbca)": {"search": "The last vacancy had 63 distinct sites, and r²SCAN+rVV10 refined 6.", "r²SCAN+rVV10": {"a_b_c_A": [5.207, 4.987, 5.05], "volume_per_cation_site_A3": 32.78, "by_element": {"Mg": {"coordination": 5.9, "bond_A": 2.124, "bader_charge_e": 1.77}, "Hf": {"coordination": 6.6, "bond_A": 2.128, "bader_charge_e": 2.69}, "O": {"coordination": 3.4, "bond_A": 2.127, "bader_charge_e": -1.37}}}, "r²SCAN": {"a_b_c_A": [5.217, 5.002, 5.066]}, "PBEsol": {"a_b_c_A": [5.205, 4.987, 5.049]}, "LDA": {"a_b_c_A": [5.164, 4.944, 5.004]}, "gap_eV": {"r²SCAN+rVV10": 2.01, "r²SCAN": 2.06, "PBEsol": 1.72, "LDA": 1.65, "HSE06": 2.66}, "last_filled_and_first_empty_levels'_shifts_from_the_polar_phase_eV": {"HSE06": [-0.06, -0.11]}, "lowest_sites_found": [{"what": "anion vacancy", "bonded_sites": ["Hf", "Hf", "Hf", "Hf"], "nearest_dopant_A": 5.6, "nearest_vacancy_A": 4.2}, {"what": "anion vacancy", "bonded_sites": ["Hf", "Hf", "Mg"], "nearest_dopant_A": 2.0, "nearest_vacancy_A": 4.2}]}, "tetragonal (P4₂/nmc)": {"search": "The last vacancy had 63 distinct sites, and r²SCAN+rVV10 refined 6.", "r²SCAN+rVV10": {"a_b_c_A": [5.158, 5.048, 5.048], "volume_per_cation_site_A3": 32.86, "by_element": {"Mg": {"coordination": 4.9, "bond_A": 2.071, "bader_charge_e": 1.77}, "Hf": {"coordination": 6.5, "bond_A": 2.131, "bader_charge_e": 2.69}, "O": {"coordination": 3.3, "bond_A": 2.131, "bader_charge_e": -1.38}}, "rms_shift_from_the_pure_phase_A": 0.2, "share_of_Hf_and_Zr_with_eight_bonds_of_those_that_vacancies_allow": 0.69}, "r²SCAN": {"a_b_c_A": [5.173, 5.06, 5.09]}, "PBEsol": {"a_b_c_A": [5.152, 5.048, 5.046]}, "LDA": {"a_b_c_A": [5.089, 5.0, 5.0]}, "gap_eV": {"r²SCAN+rVV10": 1.8, "r²SCAN": 1.84, "PBEsol": 1.45, "LDA": 1.27, "HSE06": 2.46}, "last_filled_and_first_empty_levels'_shifts_from_the_polar_phase_eV": {"HSE06": [0.54, 0.3]}, "lowest_sites_found": [{"what": "anion vacancy", "bonded_sites": ["Hf", "Hf", "Hf", "Mg"], "nearest_dopant_A": 2.1, "nearest_vacancy_A": 3.6}, {"what": "anion vacancy", "bonded_sites": ["Hf", "Hf", "Hf", "Hf"], "nearest_dopant_A": 5.5, "nearest_vacancy_A": 3.6}]}, "non-polar orthorhombic (Pbcn)": {"search": "The last vacancy had 63 distinct sites, and r²SCAN+rVV10 refined 6.", "r²SCAN+rVV10": {"a_b_c_A": [5.68, 4.91, 5.192], "volume_per_cation_site_A3": 36.2, "by_element": {"Mg": {"coordination": 4.9, "bond_A": 2.035, "bader_charge_e": 1.76}, "Hf": {"coordination": 5.7, "bond_A": 2.076, "bader_charge_e": 2.69}, "O": {"coordination": 2.9, "bond_A": 2.077, "bader_charge_e": -1.38}}}, "r²SCAN": {"a_b_c_A": [5.721, 4.906, 5.215]}, "PBEsol": {"a_b_c_A": [5.687, 4.911, 5.191]}, "gap_eV": {"r²SCAN+rVV10": 2.01, "r²SCAN": 2.03, "PBEsol": 1.73, "HSE06": 2.59}, "last_filled_and_first_empty_levels'_shifts_from_the_polar_phase_eV": {"HSE06": [-0.16, -0.28]}, "lowest_sites_found": [{"what": "anion vacancy", "bonded_sites": ["Hf", "Hf", "Hf"], "nearest_dopant_A": 5.7, "nearest_vacancy_A": 4.0}, {"what": "anion vacancy", "bonded_sites": ["Hf", "Hf", "Mg"], "nearest_dopant_A": 2.0, "nearest_vacancy_A": 4.0}]}}, "r²SCAN+rVV10_structure_of_the_polar_phase": {"cell_A": [[10.437, 0.0, 0.0], [0.0, 10.022, 0.0], [0.0, 0.0, 10.095]], "fractional_positions": {"Mg": "0.0284 0.0287 0.0130", "Hf": "0.0170 0.0087 0.4979; 0.9850 0.2390 0.2468; 0.9852 0.2383 0.7508; 0.0155 0.5115 0.0014; 0.0174 0.5045 0.4960; 0.9856 0.7438 0.2512; 0.9879 0.7332 0.7345; 0.2313 0.0101 0.2486; 0.2277 0.0085 0.7548; 0.2659 0.2407 0.9978; 0.2667 0.2392 0.5000; 0.2343 0.5096 0.2486; 0.2339 0.5067 0.7510; 0.2625 0.7479 0.9979; 0.2675 0.7424 0.4995; 0.5182 0.0098 0.9969; 0.5175 0.0099 0.4998; 0.4837 0.2415 0.2493; 0.4841 0.2397 0.7481; 0.5127 0.5056 0.0024; 0.5172 0.5084 0.4998; 0.4817 0.7427 0.2509; 0.4813 0.7422 0.7499; 0.7379 0.0121 0.2457; 0.7372 0.0088 0.7489; 0.7703 0.2376 0.9978; 0.7674 0.2412 0.4997; 0.7356 0.5054 0.2498; 0.7338 0.5080 0.7545; 0.7444 0.7328 0.0174; 0.7653 0.7412 0.4990", "O": "0.1366 0.1521 0.1287; 0.1179 0.1463 0.3763; 0.1324 0.1423 0.6244; 0.1242 0.1558 0.8732; 0.0643 0.4147 0.1816; 0.1854 0.4098 0.4288; 0.0669 0.4097 0.6792; 0.1850 0.4161 0.9350; 0.1324 0.6480 0.1236; 0.1186 0.6452 0.3743; 0.1333 0.6431 0.6221; 0.1102 0.6469 0.8726; 0.0657 0.9121 0.1900; 0.1862 0.9120 0.4328; 0.0638 0.9085 0.6786; 0.1654 0.9060 0.9270; 0.3853 0.1047 0.1235; 0.3686 0.1054 0.3736; 0.3830 0.1045 0.6241; 0.3688 0.1024 0.8742; 0.3193 0.3427 0.1797; 0.4353 0.3385 0.4325; 0.3165 0.3390 0.6814; 0.4351 0.3375 0.9289; 0.3865 0.6089 0.1252; 0.3675 0.6045 0.3753; 0.3832 0.6045 0.6251; 0.3618 0.6079 0.8756; 0.3170 0.8423 0.1785; 0.4351 0.8398 0.4305; 0.3145 0.8390 0.6816; 0.4304 0.8434 0.9282; 0.6324 0.1452 0.1235; 0.6190 0.1443 0.3726; 0.6331 0.1454 0.6236; 0.6189 0.1445 0.8736; 0.5663 0.4150 0.1832; 0.6840 0.4107 0.4331; 0.5672 0.4124 0.6836; 0.6860 0.4132 0.9335; 0.6177 0.6448 0.3698; 0.6342 0.6454 0.6273; 0.6088 0.6446 0.8831; 0.5747 0.9001 0.1692; 0.6848 0.9095 0.4270; 0.5673 0.9100 0.6796; 0.6920 0.9079 0.9287; 0.8825 0.1063 0.1234; 0.8688 0.1033 0.3736; 0.8834 0.1053 0.6225; 0.8690 0.1052 0.8718; 0.8170 0.3379 0.1798; 0.9339 0.3376 0.4292; 0.8152 0.3404 0.6811; 0.9313 0.3479 0.9256; 0.8767 0.6051 0.1241; 0.8674 0.6044 0.3755; 0.8833 0.5995 0.6242; 0.8645 0.6372 0.8782; 0.8183 0.8384 0.1768; 0.9350 0.8361 0.4342; 0.8202 0.8390 0.6815"}}, "notes_on_the_results": {"doubts": ["The cell that is listed as tetragonal is so only on average. It has distorted with the cell's own period, and only 69% of the Hf and Zr that could have eight bonds keep them. An undistorted tetragonal phase would lie higher.", "In LDA, the Pbcn phase relaxed to a structure nearer to the polar phase. It ended 0.08 Å rms from the pure polar phase, with 0 atoms over 0.7 Å from its sites, and 4% of the way to the antipolar phase."]}, "run_times": ["one phase's search with PET-MAD, and its r²SCAN+rVV10 relaxations in our DFT code, 5 runs (95 atoms): 520 to 981 s each on 4 vCPUs (AMD EPYC).", "one phase's search with PET-MAD, and its r²SCAN+rVV10 relaxations in our DFT code, 5 runs (95 atoms): 533 to 1,106 s each on 8 vCPUs (AMD EPYC).", "r²SCAN+rVV10 single points in our DFT code with a vacancy on each distinct site, and relaxations with steps from PET-MAD, 5 runs (94 atoms): 1,510 to 3,925 s each on 8 vCPUs (AMD EPYC, AMD EPYC 9755, Intel Xeon).", "tighter r²SCAN+rVV10 relaxations of the phases in our DFT code, 5 runs (94 atoms): 62 to 128 s each on 8 vCPUs (AMD EPYC 9755).", "r²SCAN+rVV10 single points in our DFT code, with a search for lower electronic states and Bader charges (94 atoms): 5,436 s on 8 vCPUs (AMD EPYC 9755).", "the phases, bands and saddle relaxed again in r²SCAN, in our DFT code, with steps from PET-MAD (94 atoms): 4,805 s on 8 vCPUs (AMD EPYC 9755).", "tighter r²SCAN relaxations of the phases in our DFT code (94 atoms): 767 s on 8 vCPUs (AMD EPYC 9755).", "r²SCAN single points in our DFT code, with a search for lower electronic states (94 atoms): 938 s on 8 vCPUs (AMD EPYC 9755).", "the phases, bands and saddle relaxed again in PBEsol, in our DFT code, with steps from PET-MAD (94 atoms): 4,618 s on 8 vCPUs (AMD EPYC 9755).", "tighter PBEsol relaxations of the phases in our DFT code (94 atoms): 346 s on 8 vCPUs (AMD EPYC 9755).", "PBEsol single points in our DFT code, with a search for lower electronic states (94 atoms): 341 s on 8 vCPUs (AMD EPYC 9755).", "the phases, bands and saddle relaxed again in LDA, in our DFT code, with steps from PET-MAD (94 atoms): 3,190 s on 8 vCPUs (AMD EPYC 9755).", "tighter LDA relaxations of the phases in our DFT code (94 atoms): 546 s on 8 vCPUs (AMD EPYC 9755).", "LDA single points in our DFT code, with a search for lower electronic states (94 atoms): 204 s on 8 vCPUs (AMD EPYC 9755).", "HSE06 single points in our DFT code, with a search for lower electronic states (94 atoms): 78 s on one H100."]}